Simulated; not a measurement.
{"formula": "C12H14Br2N2O4Zn", "space_group": "P-1", "property": "band gap", "method": {"name": "HSE06, without phonons or spin–orbit coupling, but for the values that name the coupling", "program": "dft", "known_error": "In our tests on crystals of molecules or rare-gas atoms, HSE06's gap was 2 to 4.6 eV narrower than our G₀W₀'s and 3.8 narrower than one measured band gap, though 0.3 above one edge of absorption."}, "notes": ["Coordinates of k are in the reciprocal axes of the conventional cell."], "caution": "The crystal's structure or ground state is in some doubt; see the notes after the results.", "values": {"band_gap_eV": 4.2, "gap_type": "direct", "valence_top_at": "Γ", "conduction_bottom_at": "Γ", "least_direct_gap_eV": 4.2, "band_gap_with_spin_orbit_eV": 4.2}, "structure": {"cell": {"a": 7.123, "b": 8.049, "c": 14.244, "alpha": 72.4, "beta": 73.86, "gamma": 81.56}, "sites": [["N", "2i", 0.1173, 0.289, 0.3803], ["N", "2i", 0.2116, 0.6048, 0.0803], ["H", "2i", 0.0366, 0.053, 0.0786], ["H", "2i", 0.1447, 0.3126, 0.5161], ["H", "2i", 0.1186, 0.2351, 0.9708], ["H", "2i", 0.1019, 0.2536, 0.2448], ["H", "2i", 0.1774, 0.6059, 0.9405], ["H", "2i", 0.1957, 0.6598, 0.3983], ["H", "2i", 0.286, 0.0041, 0.5689], ["H", "2i", 0.2334, -0.0538, 0.2855], ["H", "2i", 0.2349, 0.0225, 0.9747], ["H", "2i", 0.2622, 0.6047, 0.2161], ["H", "2i", 0.3949, 0.5404, 0.4475], ["H", "2i", 0.4778, 0.7657, 0.8442], ["H", "2i", 0.4332, 0.2378, 0.867], ["H", "2i", 0.4442, 0.7079, 0.3317], ["Zn", "2i", 0.122, 0.4587, 0.7397], ["C", "2i", 0.17, 0.2237, 0.4694], ["C", "2i", 0.1435, 0.1906, 0.3155], ["C", "2i", 0.1622, 0.1115, 0.0205], ["C", "2i", 0.2476, 0.0553, 0.4966], ["C", "2i", 0.2192, 0.02, 0.3394], ["C", "2i", 0.2694, 0.6467, 0.9774], ["C", "2i", 0.2708, -0.0515, 0.432], ["C", "2i", 0.3169, 0.6471, 0.1342], ["C", "2i", 0.3421, 0.6674, 0.4061], ["C", "2i", 0.4354, 0.7336, 0.9263], ["C", "2i", 0.4516, 0.2223, 0.0197], ["C", "2i", 0.486, 0.7335, 0.0863], ["O", "2i", 0.0506, 0.517, 0.126], ["O", "2i", 0.0444, 0.4551, 0.3579], ["O", "2i", 0.3387, 0.7839, 0.4651], ["O", "2i", 0.2896, 0.1409, 0.0751], ["Br", "2i", 0.1802, 0.1599, 0.7458], ["Br", "2i", 0.3628, 0.6481, 0.7129]], "relaxed_in": "r²SCAN+rVV10", "starting_structure": "a measured one from the Crystallography Open Database"}, "ground_state": {"method": "r²SCAN+rVV10", "program": "dft", "energy_above_hull_meV_per_atom": 327, "band_gap_eV": 3.29, "magnetic_order": "none"}, "notes_on_the_results": {"notes": ["The valence bands are as high at the zone-boundary point k = (0, 0, 0.5), to within 0.01 eV.", "Spin–orbit coupling doesn't change the gap in r²SCAN on this structure, and so is taken not to change HSE06's.", "The remaining notes are on the crystal's structure and ground state.", "The crystal's relaxation moved far from the starting structure.", "Its volume ends 9% smaller than in the measured structure from which it began. The calculation leaves out thermal and zero-point expansion."]}, "run_times": {"this_property": ["HSE06 single point with band energies (70 atoms, 12 k-points, bands at 6 k-points): 62 s on 32 vCPUs (Intel Xeon).", "r²SCAN single point, 2 runs (70 atoms): 16 s (18 k-points) and 27 s (72 k-points) on 16 vCPUs (Intel Xeon).", "r²SCAN single point with band energies, 2 runs (70 atoms, 18 k-points): 44 s (bands at 37 k-points) and 84 s (bands at 95 k-points) on 16 vCPUs (Intel Xeon).", "r²SCAN+SOC single point with band energies (70 atoms, 18 k-points, with a search for the band edges over many further k-points): 53 s on 16 vCPUs (Intel Xeon).", "Together these used 93 vCPU-minutes.", "Of these, the runs added for a study of the band edges with spin–orbit coupling (methods run: r²SCAN, r²SCAN+SOC) used 60 vCPU-minutes.", "A calculation may also rest on runs that weren't added for it."]}}